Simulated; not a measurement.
{"series": "Al(N(CH3)3)* → Al* + N(CH3)3* on Rh(111)", "what_changes": "the layer that covers the face", "about": "These values are gathered from the members' own records, and the series may have further members that aren't given here. A pair of members is compared in the methods that have both. The methods disagree on it if two put it in opposite orders, each by more than any stated margin, and it's otherwise too close to tell if one is within that margin. Signs are counted likewise. A percentage is null where the mean size is within the margin. Agreement between methods doesn't show that they're right.", "quantities": [{"quantity": "the top above the reactants, in eV", "methods_and_checks": ["Plane-wave PAW DFT. rev-vdW-DF2 made the structures and vibrations, from starts that learned potentials proposed, and r²SCAN+rVV10, optB88-vdW and RPBE are single points on those structures. optB88-vdW is close kin to rev-vdW-DF2, so their agreement shows little. RPBE has no dispersion, so it binds large fragments too weakly, to the slab and to each other. A star marks what is adsorbed. Energies are electronic, with no zero-point energy unless they say so. PET-MAD ran with D3 dispersion. A covered cell keeps its whole layer, and no barrier to getting through that is counted. Against 15 barriers of small molecules on Ru, Rh, Ir and NiAl, derived from measurements (three are those of functionals that match molecular beams, one of them RPBE), the mean absolute error was 0.41 eV (46% of the mean size) in rev-vdW-DF2, 0.50 (55%) in r²SCAN+rVV10, 0.35 (39%) in optB88-vdW and 0.16 (18%) in RPBE. On average rev-vdW-DF2 put the 7 from the gas 0.56 eV (77%) too low, the 5 splittings on the surface 0.29 eV (31%) too low and the 3 recombinations 0.28 eV (22%) too high. In rev-vdW-DF2, 29 differences between them of over 0.2 eV (0.87 on average) were 58% off, and 86% had the right sign. So rev-vdW-DF2 missed our pass mark (0.2 eV and 25%, with differences under 50% off and 85% right in sign). RPBE met it. Trends between faces are barely tested. No measured case had a halogen, a precursor or a large ligand, or was on Mo or a silicide. That check is of clean faces. Among spectators only two values were checked, water's binding among O on Ru and CO's barrier to burning among O on Rh (with 0.44 of a layer, against the measured 0.5), and the mean absolute error was 0.18 eV (20% of the mean size) in rev-vdW-DF2, 0.33 (37%) in r²SCAN+rVV10, 0.18 (21%) in optB88-vdW and 0.27 (30%) in RPBE. These are too few for a pass."], "members": [{"member": "none", "rev-vdW-DF2": 1.11, "r²SCAN+rVV10": 1.25, "optB88-vdW": 1.07, "RPBE": 1.17}, {"member": "AlCl*, 10 in the cell, or 9.9 a nm²", "note": "Its own record lists doubts. ", "rev-vdW-DF2": 0.56, "r²SCAN+rVV10": 0.59, "optB88-vdW": 0.67, "RPBE": 0.52}, {"member": "AlF*, 12 in the cell, or 11.9 a nm²", "note": "On the lowest proposed path DFT couldn't converge this step's saddle, so the barrier is only an estimate, which may be too high or too low. Its own record lists doubts. ", "rev-vdW-DF2": 0.35, "r²SCAN+rVV10": 0.42, "optB88-vdW": 0.35, "RPBE": -0.15}], "agreement": {"margin": 0.05, "all methods but RPBE": {"on_each_member's_sign": {"agree": 3, "disagree": 0}, "on_each_pair's_order": {"agree": 3, "disagree": 0}}, "all methods": {"on_each_member's_sign": {"agree": 2, "disagree": 1}, "on_each_pair's_order": {"agree": 3, "disagree": 0}}, "r²SCAN+rVV10 against rev-vdW-DF2": {"on_each_member's_sign": {"agree": 3, "disagree": 0}, "on_each_pair's_order": {"agree": 3, "disagree": 0}, "mean_difference": 0.08, "mean_absolute_difference_as_percent_of_the_mean_size": 11.9, "mean_absolute_difference_in_changes_between_members_as_percent_of_their_mean_size": 14.5}, "optB88-vdW against rev-vdW-DF2": {"on_each_member's_sign": {"agree": 3, "disagree": 0}, "on_each_pair's_order": {"agree": 3, "disagree": 0}, "mean_difference": 0.0233, "mean_absolute_difference_as_percent_of_the_mean_size": 7.4, "mean_absolute_difference_in_changes_between_members_as_percent_of_their_mean_size": 19.7}, "RPBE against rev-vdW-DF2": {"on_each_member's_sign": {"agree": 2, "disagree": 1}, "on_each_pair's_order": {"agree": 3, "disagree": 0}, "mean_difference": -0.16, "mean_absolute_difference_as_percent_of_the_mean_size": 29.7, "mean_absolute_difference_in_changes_between_members_as_percent_of_their_mean_size": 73.7}}}]}